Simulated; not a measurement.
{"formula": "Na3Ga3Te2O12", "space_group": "Ia-3d", "property": "refractive index and optical absorption", "method": {"name": "r²SCAN by independent particles, moved to HSE06's gap, without excitons, local fields, phonons or spin–orbit coupling", "program": "dft", "known_error": "In our tests on 54 crystals with direct gaps over 1.2 eV, it missed the refractive index measured below the gap by 3% on average, while Abbe numbers were about a quarter too high, and absorption near the edge was often only half the measured."}, "notes": ["If p, d or f levels of Te form a band edge, spin–orbit coupling mixes them, which can brighten a weak or forbidden transition, though not one that parity forbids.", "The onsets share the error of HSE06's gap. In our tests on 31 oxides and halides of Zn, Cd, Ga, In, Ge, Sn or Sb, HSE06's gap was nearly always narrower than the measured one, by 0.55 eV on average.", "The remaining notes are on the crystal's structure and ground state.", "The gap in r²SCAN is typically 20 to 30% too narrow, by our tests."], "structure": {"cell": {"a": 12.372}, "sites": [["Na", "24c", 0.125, 0, 0.25], ["Ga", "24d", 0.375, 0, 0.25], ["Te", "16a", 0, 0, 0], ["O", "96h", 0.0304, 0.0465, 0.6451]], "relaxed_in": "r²SCAN", "starting_structure": "a calculated one from the Materials Project"}, "values": {"refractive_index_at_long_wavelengths": 1.79, "electronic_permittivity": 3.2, "refractive_index_at_589_nm": 1.82, "abbe_number": 38, "onset_of_direct_absorption_at_1_per_μm_eV": 4.57, "onset_above_band_gap_eV": 0.57, "onset_of_direct_absorption_at_10_per_μm_eV": 5.07, "direct_absorption_at_589_nm_per_μm": 0, "efficiency_of_an_ideal_solar_cell_0.5_μm_thick_by_direct_absorption_percent": 0.0}, "ground_state": {"method": "r²SCAN", "program": "dft", "energy_above_hull_meV_per_atom": 0, "magnetic_order": "none"}, "notes_on_the_results": {"notes": ["Every transition is moved up by 1.13 eV, which makes the least direct gap 4.00 eV, as in HSE06. That is also its band gap.", "The transition across r²SCAN's least direct gap, at Γ, is forbidden or nearly so: its Kane energy 2|p|²/m is under 0.01 eV. The first transition at that point whose mean Kane energy is 1 eV or more lies 0.58 eV higher.", "Direct absorption that is under 1 per μm, but can still matter in a thick piece, begins at the least direct gap of 4.00 eV.", "Up to 11 eV, the mean ε₂, smoothed by 0.1 eV, has a peak of 1.9 at 6.1 eV."]}, "run_times": {"this_property": ["HSE06 single point (80 atoms, 2×2×2 k-mesh): 29 s on 32 vCPUs (AMD EPYC).", "r²SCAN single point with independent-particle optics (80 atoms, 3×3×3 k-mesh, 554 bands, k·p interpolation between the k-points): 64 s on 16 vCPUs (AMD EPYC).", "r²SCAN single point with independent-particle optics (80 atoms, 3×3×3 k-mesh, 1 k-point for the optics, 118 empty bands): 39 s on 16 vCPUs (Intel Xeon).", "Together these used 43 vCPU-minutes."]}}